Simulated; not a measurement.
{"formula": "Hf2FeSi2", "space_group": "P4/mbm", "property": "relaxed structure and formation energy", "method": {"name": "r²SCAN", "program": "dft", "known_error": "On magnetic metals in our tests, it missed measured formation enthalpies by 0.08 eV per atom and volumes by 2% on average. Its competing phases and elements may have used any of our builds. Put on one zero, their energies agreed within 0.13 meV per atom in nine of ten, but about one magnetic run in fifty ended in another state."}, "notes": ["A learned potential took the relaxation's first steps, and DFT finished it. No distortion of lower symmetry was looked for, except any that an order of spins or orbitals brings, so the crystal may be unstable against one.", "The values with spin–orbit coupling rest on a further run, with no atom moved and the spins started along c. All the others leave it out.", "The hull is built from a list of measured and predicted phases of these elements, in the same method. Most of those were relaxed by a learned potential and then loosely by DFT, which in a few left the potential's cell as it was.", "In our tests the cohesive energies of 22 transition metals missed by 0.4 eV per atom on average, and a compound carries its elements' errors in proportion.", "The states at the Fermi level are averaged over about 0.1 eV.", "The formation energy is relative to hcp Hf, ferromagnetic bcc Fe and diamond Si.", "r²SCAN puts the magnetic metals Cr, Fe and Co too low in energy beside many of their compounds, so one that has been made can seem unstable, most of all where that element is among its competing phases. In our tests, the formation energies of CoSb, Co₂P, Zr₂Co, HfCo₂, FeGe, FeSi and Cr₃Si lay about 0.1 to 0.2 eV per atom above measured ones, but those of Pt's alloys with Cr or Fe (CrPt₃, FePt, FePt₃ and Fe₃Pt) lay about as far below.", "r²SCAN can give a metal moments that are too large, or that the real one lacks, and can choose the wrong order."], "values": {"formation_energy_eV_per_atom": -0.704, "energy_above_hull_meV_per_atom": 49, "cohesive_energy_eV_per_atom": 6.05, "band_gap_eV": 0.0, "states_at_fermi_level_per_eV_per_atom": 0.33, "unenhanced_sommerfeld_coefficient_mJ_per_K2_per_mol_of_atoms": 0.78, "density_g_per_cm3": 9.83, "volume_Å3_per_atom": 15.84, "magnetic_order": "antiferromagnetic", "kind_of_order_is_decided_in_this_method": true, "net_moment_μB_per_formula_unit": 0.0, "formation_energy_with_spin_orbit_eV_per_atom": -0.706, "band_gap_with_spin_orbit_eV": 0.0, "states_at_fermi_level_with_spin_orbit_per_eV_per_atom": 0.33, "dimensions_of_bonding": 3, "is_polar": false, "nearest_neighbours_Å": {"Si–Si": 2.36, "Fe–Si": 2.48, "Hf–Si": 2.63}, "neighbours": {"Hf": "6 Si (2 at 2.63 and 4 at 2.77 Å), 4 Fe at 3.06 Å and 5 Hf (1 at 3.13 and 4 at 3.32 Å)", "Fe": "4 Si at 2.48 Å and 8 Hf at 3.06 Å [cuboctahedron]", "Si": "1 Si at 2.36 Å, 2 Fe at 2.48 Å and 6 Hf (2 at 2.63 and 4 at 2.77 Å)"}, "shortest_distances_of_other_pairs_Å": {"Fe–Fe": 3.93}, "lowest_mixture_of_other_formulas": [{"formula": "HfFeSi", "space_group": "Pnma", "share_of_atoms": 0.6, "formation_energy_eV_per_atom": -0.685, "structure_is_from": "our own calculations"}, {"formula": "HfSi", "space_group": "Pnma", "share_of_atoms": 0.4, "formation_energy_eV_per_atom": -0.857, "structure_is_from": "the Materials Project"}], "energy_above_that_mixture_meV_per_atom": 49}, "structure": {"cell": {"a": 6.349, "c": 3.93}, "sites": [["Hf", "4g", 0.1741, 0.6741, 0], ["Fe", "2b", 0, 0, 0.5], ["Si", "4h", 0.3686, 0.8686, 0.5]], "relaxed_in": "r²SCAN", "before_relaxation": {"source": "a calculated one from the Alexandria database", "space_group": "P4/mbm", "cell": {"a": 6.15, "c": 4.136}, "sites": [["Hf", "4g", 0.1737, 0.6737, 0], ["Fe", "2b", 0, 0, 0.5], ["Si", "4h", 0.3609, 0.8609, 0.5]]}}, "notes_on_the_results": {"notes": ["Another structure of this formula, one from Alexandria in space group C2/m, lies 41 meV per atom below the crystal. That structure has a formation energy of −0.746 eV per atom and 15.6 Å³ per atom, and is listed with 10 atoms in its primitive cell. On its own mesh of k-points, that structure's gap is zero in r²SCAN."]}, "run_times": {"relaxation_and_ground_state": ["The learned potential PET-OMat, first guess at the structure, which DFT may not use (10 atoms): 7 s on 4 vCPUs (Intel Xeon).", "r²SCAN single point, 9 runs: from 8 s (10 atoms, 192 k-points, light settings) to 43 s (20 atoms, 96 k-points, spin-polarised, light settings) on 4 vCPUs (Intel Xeon), summing to 3.2 min.", "r²SCAN single point, 9 runs (spin-polarised): from 10 s (20 atoms, 90 k-points, light settings) to 42 s (20 atoms, 96 k-points, light settings) on 16 vCPUs (Intel Xeon), summing to 3.3 min.", "r²SCAN relaxation, 2 runs (10 atoms, spin-polarised): 18 s (224 k-points, 5 steps) and 37 s (250 k-points, 8 steps) on 16 vCPUs (Intel Xeon).", "r²SCAN relaxation (10 atoms, 224 k-points, 6 steps): 18 s on 4 vCPUs (Intel Xeon).", "r²SCAN single point with band energies (10 atoms, 576 k-points, bands at 188 k-points, spin-polarised): 13 s on 16 vCPUs (AMD EPYC).", "r²SCAN single point with density of states (10 atoms, 128 k-points, 1,024-point k-mesh for the density of states, spin-polarised): 8 s on 16 vCPUs (AMD EPYC).", "r²SCAN+SOC single point with density of states (10 atoms, 128 k-points, 1,024-point k-mesh for the density of states): 61 s on 16 vCPUs (Intel Xeon).", "Together these used 1.7 vCPU-hours."]}}